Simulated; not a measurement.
{"formula": "C2H6KO10P2V2", "space_group": "P-1", "property": "electric field gradients and quadrupole couplings", "method": {"name": "r²SCAN+U+rVV10 (U = 1 eV on V)", "program": "dft", "known_error": "In our tests on 74 crystals, none a known magnet or with a U, 83 quadrupole couplings lay typically 10% from the measured ones, but small ones can be far off, and in four salts with nearly degenerate d orbitals Fe's Mössbauer splittings were mostly 1.6 to 3 times too large."}, "notes": ["The gradients are for atoms at rest. Vzz is the tensor's principal value of largest size. A coupling is the size of eQVzz/h, for the isotope's tabulated quadrupole moment Q (Stone, IAEA, INDC(NDS)-0833, 2021). A site's number counts its element's sites in the structure's order.", "The gradients are those of the magnetic state, whose order, uneven filling of the orbitals or slight distortion can give a site a gradient or an asymmetry that the structure's symmetry forbids. Where it makes a site's atoms differ, the largest is given. An NQR line leaves out the hyperfine field of that order, which would split it.", "Our tests had no ²H. Where water or a CH₃, NH₃ or NH₄ group turns, a measured coupling is an average, and can be far smaller.", "The remaining notes are on the crystal's structure and ground state.", "r²SCAN+U+rVV10 can choose the wrong magnetic order, or give one to a crystal that really has none.", "A U can give moments to a compound with one d electron that really has none, as it does the metal SrVO₃, and VO₂, whose ions really pair."], "caution": "Some of these results are doubtful; see the notes after them.", "structure": {"cell": {"a": 7.287, "b": 7.936, "c": 9.932, "alpha": 73.68, "beta": 69.79, "gamma": 79.89}, "sites": [["K", "2i", 0.1742, 0.1834, 0.3634], ["V", "2i", 0.1966, 0.7325, 0.2491], ["V", "2i", 0.2468, 0.9853, 0.7315], ["H", "2i", 0.1345, 0.5201, 0.8389], ["H", "2i", 0.2171, 0.4497, 0.9939], ["H", "2i", 0.2765, 0.4951, 0.5739], ["H", "2i", 0.4434, 0.5264, 0.6576], ["H", "2i", 0.4326, 0.1635, 0.9144], ["H", "2i", 0.4538, 0.824, 0.9709], ["C", "2i", 0.0923, 0.4522, 0.956], ["C", "2i", 0.4165, 0.5465, 0.5522], ["P", "2i", 0.0454, 0.2323, 0.9704], ["P", "2i", 0.3976, 0.7797, 0.4769], ["O", "2i", 0.0191, 0.177, 0.6641], ["O", "2i", 0.0009, 0.8681, 0.8678], ["O", "2i", 0.1386, 0.7445, 0.0767], ["O", "2i", 0.204, 0.5251, 0.3251], ["O", "2i", 0.2226, 0.147, 0.8678], ["O", "2i", 0.2263, 0.8647, 0.5856], ["O", "2i", 0.3491, 0.8195, 0.3311], ["O", "2i", 0.4045, 0.1542, 0.5559], ["O", "2i", 0.4177, 0.8552, 0.7858], ["O", "2i", 0.4569, 0.7946, 0.0726]], "relaxed_in": "r²SCAN+U+rVV10 (U = 1 eV on V)", "starting_structure": "a measured one from the Crystallography Open Database"}, "values": {"sites": {"K": {"Vzz_1e21_V_per_m2": -0.91, "asymmetry": 0.85, "isotope": "39K", "quadrupole_coupling_size_MHz": 1.33, "highest_NQR_line_MHz": 0.74}, "V1": {"Vzz_1e21_V_per_m2": -3.58, "asymmetry": 0.55, "Vzz_axis": "at 53° to its shortest bond (to O)", "isotope": "51V", "quadrupole_coupling_size_MHz": 4.51, "highest_NQR_line_MHz": 0.935}, "V2": {"Vzz_1e21_V_per_m2": 2.13, "asymmetry": 0.71, "Vzz_axis": "towards a neighbouring O", "isotope": "51V", "quadrupole_coupling_size_MHz": 2.68, "highest_NQR_line_MHz": 0.543}, "H1": {"Vzz_1e21_V_per_m2": 2.75, "asymmetry": 0.03, "isotope": "2H", "quadrupole_coupling_size_MHz": 0.19, "highest_NQR_line_MHz": 0.144}, "H2": {"Vzz_1e21_V_per_m2": 2.74, "asymmetry": 0.02, "isotope": "2H", "quadrupole_coupling_size_MHz": 0.189, "highest_NQR_line_MHz": 0.143}, "H3": {"Vzz_1e21_V_per_m2": 2.69, "asymmetry": 0.04, "isotope": "2H", "quadrupole_coupling_size_MHz": 0.186, "highest_NQR_line_MHz": 0.141}, "H4": {"Vzz_1e21_V_per_m2": 2.71, "asymmetry": 0.04, "isotope": "2H", "quadrupole_coupling_size_MHz": 0.187, "highest_NQR_line_MHz": 0.142}, "H5": {"Vzz_1e21_V_per_m2": 3.28, "asymmetry": 0.12, "isotope": "2H", "quadrupole_coupling_size_MHz": 0.227, "highest_NQR_line_MHz": 0.177}, "H6": {"Vzz_1e21_V_per_m2": 3.54, "asymmetry": 0.12, "isotope": "2H", "quadrupole_coupling_size_MHz": 0.245, "highest_NQR_line_MHz": 0.191}, "C1": {"Vzz_1e21_V_per_m2": 0.95, "asymmetry": 0.25}, "C2": {"Vzz_1e21_V_per_m2": 0.98, "asymmetry": 0.39}, "P1": {"Vzz_1e21_V_per_m2": 2.72, "asymmetry": 0.95}, "P2": {"Vzz_1e21_V_per_m2": -3.19, "asymmetry": 0.87}, "O1": {"Vzz_1e21_V_per_m2": -4.52, "asymmetry": 0.4, "isotope": "17O", "quadrupole_coupling_size_MHz": 2.8, "highest_NQR_line_MHz": 0.815}, "O2": {"Vzz_1e21_V_per_m2": 8.45, "asymmetry": 0.46, "isotope": "17O", "quadrupole_coupling_size_MHz": 5.23, "highest_NQR_line_MHz": 1.51}, "O3": {"Vzz_1e21_V_per_m2": 9.47, "asymmetry": 0.13, "isotope": "17O", "quadrupole_coupling_size_MHz": 5.86, "highest_NQR_line_MHz": 1.75}, "O4": {"Vzz_1e21_V_per_m2": -3.46, "asymmetry": 0.55, "isotope": "17O", "quadrupole_coupling_size_MHz": 2.14, "highest_NQR_line_MHz": 0.61}, "O5": {"Vzz_1e21_V_per_m2": 8.43, "asymmetry": 0.61, "isotope": "17O", "quadrupole_coupling_size_MHz": 5.22, "highest_NQR_line_MHz": 1.47}, "O6": {"Vzz_1e21_V_per_m2": 8.4, "asymmetry": 0.41, "isotope": "17O", "quadrupole_coupling_size_MHz": 5.2, "highest_NQR_line_MHz": 1.51}, "O7": {"Vzz_1e21_V_per_m2": 9.53, "asymmetry": 0.37, "isotope": "17O", "quadrupole_coupling_size_MHz": 5.9, "highest_NQR_line_MHz": 1.73}, "O8": {"Vzz_1e21_V_per_m2": 8.97, "asymmetry": 0.45, "isotope": "17O", "quadrupole_coupling_size_MHz": 5.55, "highest_NQR_line_MHz": 1.61}, "O9": {"Vzz_1e21_V_per_m2": -2.13, "asymmetry": 0.08, "isotope": "17O", "quadrupole_coupling_size_MHz": 1.32, "highest_NQR_line_MHz": 0.395}, "O10": {"Vzz_1e21_V_per_m2": -14.0, "asymmetry": 0.66, "isotope": "17O", "quadrupole_coupling_size_MHz": 8.67, "highest_NQR_line_MHz": 2.43}}}, "ground_state": {"method": "r²SCAN+U+rVV10", "program": "dft", "energy_above_hull_meV_per_atom": 135, "magnetic_order": "ferromagnetic", "kind_of_order_is_decided_in_this_method": false}, "notes_on_the_results": {"notes": ["By Löwdin's projections, V1's d orbitals hold 3.21 electrons, and dxy + dx²−y² − (dxz + dyz)/2 − dz² is −0.21, with z along the axis of Vzz; V2's d orbitals hold 3.18 electrons, and dxy + dx²−y² − (dxz + dyz)/2 − dz² is +0.31, with z along the axis of Vzz. These counts move charge from anions to cations, so they compare only between sites with like neighbours, and to about 0.03 electron. A positive imbalance makes Vzz more positive, but uneven p orbitals, which aren't counted, often outweigh it.", "Where the asymmetry is near 1, Vzz's sign and axis say little.", "The remaining notes are on the crystal's structure and ground state.", "The magnetic order is undecided, since the lowest states are too close to rank with confidence.", "The gap depends on the order: in r²SCAN+U+rVV10 and on the same k-points, another state, with opposed spins and no net moment, has a gap that is 0.12 eV wider.", "The electrons with a U may settle in several states, and this is the lowest that a search found in this cell."]}, "run_times": {"this_property": ["r²SCAN+U+rVV10 single point with electric field gradients (46 atoms, 80 k-points, spin-polarised): 99 s on 16 vCPUs (AMD EPYC).", "r²SCAN+U+rVV10 single point (46 atoms, 80 k-points, spin-polarised): 1.8 min on 16 vCPUs (AMD EPYC).", "Together these used 56 vCPU-minutes."]}}